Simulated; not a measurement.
{"material": "amorphous Ge₁₄S₆₇Se₁₉", "family": "infrared chalcogenide glasses", "design": {"base": "S", "second": "Ge", "second_percent": 14, "third": "Se", "third_percent": 19, "fourth": null, "fourth_percent": 0}, "nominal_atomic_percent": {"Ge": 14.0, "S": 67.0, "Se": 19.0}, "method": "One cell of this glass, which learned potentials quenched from the melt and DFT then relaxed. One cell's values scatter about the glass's. The melts were cooled under a load, which was chosen to bring six trial glasses near their measured densities. So fast a quench leaves more disorder than a real glass has, and the composition may really crystallise or unmix. VASP then calculated the cells in r²SCAN+rVV10 at one k-point, without spin. A cell counts as relaxed if no force is over 0.15 eV/Å. A learned potential proposes how the ions follow a strain or a field, and directions in which it slides are pinned. That can leave one cell's modulus a fifth too high. The moduli are Voigt's averages, an upper bound. Neighbours are counted within 0.4 Å of the sum of their covalent radii but not across four-membered rings, and their means are over the atoms. The mean bond length averages each kind of bond's median. The formation energy is from the elements' crystals and molecules, whose runs had their own cutoff and k-meshes, with no correction. The electrons' responses are plain r²SCAN's. The spectrum is of independent electrons on a finer mesh, with the empty bands raised by HSE06's shift. Tauc's line is fitted where α is 100,000 to 400,000 per cm. The index is at 1550 nm, from that spectrum alone. The index leaves out the defects' absorption, below the Tauc gap or under 0.25 eV in r²SCAN. A nearly gapless cell's index can be a fifth from the others'.", "check_against_measurements": {"summary": "Against measurements on chalcogenide films and glasses, this method's mean error, and its root-mean-square error in a change, were: density 3% low and 4% (32 cases, and 1 with no value); Young's modulus 14% low and 20% (32 cases); index 7% high and 11% (18 cases); dielectric constant κ 4% high and 24% (8 cases, and 2 with no value); Tauc gap 22% low and 29% (27 cases). Over amorphous materials of all sorts, they were 1% high and 2% for 50 bond lengths, and 1% high and 13% for 53 coordination numbers. Between like materials the Tauc gap did no better than predicting no change. There were too few cases to judge dielectric constant κ. No formation energy or thermal conductivity was compared.", "properties": {"density": {"bar": "met", "least_change_taken_as_resolved": "10%"}, "Young's modulus": {"bar": "missed, with an error in a change of 20%, against a bar of 13% and 44% for predicting no change", "least_change_taken_as_resolved": "22%"}, "refractive index": {"bar": "missed, with an error in a change of 11%, against a bar of 3.5% and 22% for predicting no change", "least_change_taken_as_resolved": "13%"}, "mean bond length": {"bar": "missed, with an error in a change of 2.7% among films, against a bar of 2% and 22% for predicting no change", "least_change_taken_as_resolved": "4%"}, "mean coordination number": {"bar": "missed, with an error in a change of 13% (15% among films), against a bar of 10% and 69% for predicting no change", "least_change_taken_as_resolved": "17%"}}, "failed": {"Tauc gap, between like materials": "an error in a change of 29%, against a bar of 9% and 24% for predicting no change"}}, "atoms_in_the_cell": {"Ge": 14, "S": 67, "Se": 19}, "density_g_per_cm3": 2.736, "youngs_modulus_gpa": 9.637, "mean_coordination": 2.28, "mean_bond_length_angstrom": 2.199, "formation_energy_ev_per_atom": -0.056, "bulk_modulus_gpa": 8.259, "shear_modulus_gpa": 3.691, "failures": [], "structure_from_the_learned_potential": {"cubic_cell_side_angstrom": 14.057, "positions_angstrom": {"Ge": [[8.561, 4.178, 6.915], [7.953, 5.067, 0.262], [2.582, 8.657, 7.582], [9.326, 11.615, 6.742], [13.049, 13.182, 0.19], [6.654, 11.324, 4.748], [1.633, 3.466, 3.252], [5.808, 7.756, 8.162], [3.946, 10.372, 2.656], [1.159, 13.689, 11.557], [5.848, 4.238, 7.959], [1.065, 1.932, 9.675], [9.687, 11.208, 3.31], [8.589, 7.884, 7.157]], "S": [[5.068, 11.701, 11.556], [9.981, 12.754, 4.941], [4.551, 10.618, 4.804], [9.731, 8.915, 13.292], [1.741, 11.649, 10.785], [4.095, 0.344, 5.881], [1.91, 4.169, 11.964], [14.029, 6.148, 0.409], [13.49, 0.723, 10.645], [0.617, 2.959, 1.302], [11.649, 10.067, 3.239], [12.172, 11.46, 11.498], [2.013, 5.622, 6.436], [4.285, 8.224, 2.097], [7.188, 4.721, 12.251], [4.377, 9.397, 8.667], [8.912, 12.244, 9.964], [2.785, 0.943, 10.73], [4.47, 1.839, 4.408], [7.515, 7.064, 1.132], [7.745, 8.006, 9.234], [9.818, 2.423, 6.309], [7.993, 9.824, 3.772], [6.604, 4.261, 5.853], [1.099, 7.586, 8.871], [7.225, 3.732, 1.947], [10.161, 12.83, 8.437], [10.348, 3.542, 12.544], [11.528, 6.929, 2.269], [11.237, 8.135, 3.848], [12.576, 2.688, 3.664], [0.82, 1.624, 7.464], [10.168, 4.849, 0.098], [10.853, 2.104, 8.067], [4.673, 5.95, 8.74], [4.414, 8.58, 0.056], [12.73, 13.168, 2.409], [6.999, 13.328, 3.808], [1.757, 10.464, 6.545], [2.834, 1.555, 3.248], [0.483, 13.925, 3.013], [3.171, 5.077, 3.323], [3.187, 11.23, 12.181], [4.359, 2.653, 8.364], [13.96, 3.831, 4.678], [1.113, 13.747, 13.786], [1.744, 10.7, 2.587], [10.526, 7.557, 11.971], [12.743, 3.496, 1.794], [10.47, 1.159, 0.992], [13.726, 7.585, 13.004], [2.9, 7.69, 13.16], [11.59, 0.665, 13.405], [6.627, 7.863, 6.087], [12.229, 3.608, 8.262], [4.04, 4.844, 1.448], [13.739, 12.403, 8.328], [8.773, 0.029, 0.932], [3.023, 7.296, 5.799], [11.496, 5.033, 9.566], [1.294, 4.156, 10.0], [5.312, 3.251, 1.363], [7.167, 13.264, 9.591], [13.67, 6.987, 2.194], [12.721, 9.837, 10.452], [7.806, 3.957, 8.997], [7.113, 11.494, 6.929]], "Se": [[12.16, 4.266, 11.549], [1.436, 12.293, 4.113], [9.97, 6.05, 6.545], [10.322, 9.468, 6.783], [10.84, 8.673, 10.098], [13.67, 10.696, 6.898], [1.144, 9.133, 13.451], [3.961, 3.457, 12.092], [12.575, 10.92, 13.65], [9.512, 12.014, 1.054], [7.589, 8.443, 13.467], [5.235, 13.536, 2.505], [5.801, 13.434, 12.756], [5.434, 0.931, 7.462], [0.137, 6.53, 7.184], [5.38, 11.597, 1.203], [1.404, 13.577, 7.444], [5.176, 5.551, 12.397], [6.77, 0.776, 11.039]]}}, "structure_relaxed_by_dft": {"cubic_cell_side_angstrom": 14.147, "positions_angstrom": {"Ge": [[8.568, 4.203, 6.961], [8.008, 5.094, 0.274], [2.564, 8.719, 7.645], [9.333, 11.666, 6.81], [13.114, 13.231, 0.18], [6.691, 11.375, 4.763], [1.684, 3.416, 3.128], [5.782, 7.699, 8.229], [4.021, 10.396, 2.618], [1.147, 13.862, 11.683], [5.814, 4.174, 7.937], [1.079, 2.062, 9.843], [9.744, 11.204, 3.366], [8.579, 7.904, 7.26]], "S": [[5.043, 11.804, 11.709], [10.055, 12.748, 4.983], [4.575, 10.699, 4.779], [9.814, 8.931, 13.603], [1.718, 11.832, 10.879], [4.016, 0.42, 5.698], [2.059, 4.399, 12.019], [0.164, 6.251, 0.614], [13.574, 0.823, 10.77], [0.594, 2.936, 1.205], [11.682, 10.052, 3.179], [12.143, 11.582, 11.556], [2.008, 5.735, 6.339], [4.314, 8.238, 2.055], [7.358, 4.706, 12.314], [4.375, 9.337, 8.817], [8.817, 12.342, 9.955], [2.779, 1.059, 10.915], [4.538, 1.817, 4.193], [7.461, 7.055, 1.17], [7.716, 7.872, 9.34], [9.94, 2.495, 6.428], [8.039, 9.835, 3.83], [6.619, 4.239, 5.853], [1.062, 7.591, 8.868], [7.279, 3.734, 1.94], [10.134, 12.934, 8.501], [10.625, 3.624, 12.849], [11.769, 6.827, 2.62], [11.426, 8.184, 4.053], [12.714, 2.648, 3.619], [0.782, 1.732, 7.624], [10.25, 4.976, 0.228], [10.836, 2.206, 8.249], [4.57, 5.885, 8.621], [4.514, 8.657, 0.024], [12.762, 13.25, 2.393], [7.068, 13.371, 3.801], [1.845, 10.65, 6.738], [2.92, 1.515, 3.005], [0.454, 13.895, 3.046], [3.199, 5.076, 3.218], [3.139, 11.45, 12.331], [4.379, 2.54, 8.382], [0.005, 3.755, 4.621], [1.093, 13.836, 13.918], [1.802, 10.691, 2.498], [10.643, 7.644, 12.244], [12.833, 3.493, 1.778], [10.53, 1.102, 0.945], [13.898, 7.551, 13.224], [3.094, 7.742, 13.094], [11.64, 0.598, 13.449], [6.631, 7.905, 6.165], [12.27, 3.667, 8.459], [4.077, 4.819, 1.359], [13.815, 12.568, 8.453], [8.843, 14.099, 0.933], [2.951, 7.466, 5.767], [11.541, 5.135, 9.695], [1.305, 4.305, 10.104], [5.381, 3.245, 1.306], [7.083, 13.418, 9.607], [13.887, 7.009, 2.426], [12.643, 9.964, 10.468], [7.767, 3.949, 9.024], [7.114, 11.551, 6.966]], "Se": [[12.276, 4.493, 11.709], [1.312, 12.164, 4.071], [9.964, 6.085, 6.607], [10.318, 9.514, 6.983], [10.766, 8.756, 10.334], [13.818, 10.912, 6.994], [1.291, 9.118, 13.231], [4.141, 3.77, 11.975], [12.715, 10.979, 13.66], [9.593, 12.04, 1.114], [7.65, 8.496, 13.658], [5.336, 13.549, 2.439], [5.859, 13.52, 12.85], [5.351, 0.837, 7.336], [0.127, 6.531, 7.147], [5.497, 11.565, 1.177], [1.365, 13.778, 7.562], [5.485, 5.815, 12.154], [6.729, 0.806, 11.105]]}}, "run_times": ["melt and quench on a learned NEP in LAMMPS, and an anneal on PET-MAD-S 1.6, 6 runs (100 atoms): 1,185 to 1,238 s each on 4 vCPUs (AMD EPYC).", "r²SCAN+rVV10 relaxation in VASP, 6 runs (100 atoms): 429 to 1,302 s each on 16 vCPUs (AMD EPYC).", "r²SCAN response to a field in VASP, 4 runs (100 atoms): 1,560 to 3,144 s each on 16 vCPUs (AMD EPYC).", "r²SCAN+rVV10 force constants in VASP, 4 runs (100 atoms): 415 to 992 s each on 16 vCPUs (AMD EPYC).", "r²SCAN+rVV10 elastic constants in VASP, 6 runs (100 atoms): 758 to 1,869 s each on 16 vCPUs (AMD EPYC, Intel Xeon).", "HSE06 levels in VASP, 4 runs (100 atoms): 142 to 182 s each on 16 vCPUs (AMD EPYC, Intel Xeon).", "r²SCAN optical spectrum in VASP, 4 runs (100 atoms): 429 to 731 s each on 16 vCPUs (AMD EPYC)."]}